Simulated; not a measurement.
{"formula": "W7Cr", "space_group": "R-3m", "property": "Bader charges", "method": {"name": "r²SCAN, with Bader's analysis of the density", "program": "our DFT code", "known_error": "In our tests on over 100 crystals, our DFT code's and VASP's mean charges of an element differed by 0.01 e in the median, and by about 0.3 e at most, in perchlorates, where our DFT code's match a calculation with all the electrons."}, "notes": ["Sites are numbered by element in the order of the structure's list, and are given only where an element's atoms differ by 0.05 e or more.", "A Bader charge is not an oxidation state: in a salt it's usually smaller, and in an alloy it also counts how the atoms share the space.", "Our own script averages the atoms' charges, and gives any maximum of the density on a bond between two like atoms of a non-metal or metalloid to those atoms.", "Electrons between the atoms, as in an electride, count as an atom's unless the density has a maximum there.", "The values leave out spin–orbit coupling.", "The remaining notes are on the crystal's structure and ground state.", "r²SCAN puts the magnetic metals Cr, Fe and Co too low in energy beside many of their compounds, so one that has been made can seem unstable, most of all where that element is among its competing phases."], "values": {"mean_charges_e": {"W": -0.06, "Cr": 0.39}, "charges_of_unlike_sites_e": {"W1": -0.03, "W2": -0.1, "W3": -0.02}, "mean_basin_volumes_Å3": {"W": 16.0, "Cr": 11.3}}, "structure": {"cell": {"a": 8.861, "c": 10.887}, "sites": [["W", "6c", 0, 0, 0.1271], ["W", "18h", 0.1649, 0.8351, 0.4578], ["W", "18h", 0.1652, 0.8348, 0.7076], ["Cr", "6c", 0, 0, 0.3756]], "relaxed_in": "r²SCAN", "starting_structure": "a calculated one from the Alexandria database"}, "ground_state": {"method": "r²SCAN", "program": "our DFT code", "energy_above_hull_meV_per_atom": 74, "magnetic_order": "none"}, "run_times": {"this_property": ["Our DFT code, r²SCAN single point with Bader charges (16 atoms, 500 k-points): 28 s on 16 vCPUs (AMD EPYC)."]}}